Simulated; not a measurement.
{"formula": "Ti6SnBi", "space_group": "Amm2", "property": "altermagnetism and spin splitting", "method": {"name": "r²SCAN", "program": "dft", "known_error": "Its classing of a given order agreed with a second analysis for all 137 antiferromagnets in our tests, so it is as sure as the calculated order and structure."}, "notes": ["The values leave out spin–orbit coupling.", "The remaining notes are on the crystal's structure and ground state.", "r²SCAN can give a metal moments that are too large, or that the real one lacks, and can choose the wrong order."], "caution": "The crystal's structure or ground state is in some doubt; see the notes after the results.", "values": {"is_altermagnet": false, "largest_spin_moment_within_a_sphere_μB": 0.84}, "structure": {"cell": {"a": 4.764, "b": 6.264, "c": 9.839}, "sites": [["Ti", "2a", 0, 0, 0], ["Ti", "2b", 0.5, 0, 0.2551], ["Ti", "4d", 0, 0.239, 0.7169], ["Ti", "4e", 0.5, 0.2321, 0.5347], ["Sn", "2a", 0, 0, 0.4562], ["Bi", "2b", 0.5, 0, 0.7975]], "relaxed_in": "r²SCAN", "starting_structure": "a calculated one from the Alexandria database"}, "ground_state": {"method": "r²SCAN", "program": "dft", "energy_above_hull_meV_per_atom": 15, "magnetic_order": "antiferromagnetic"}, "notes_on_the_results": {"notes": ["In the calculated order, spins are parallel out to 3.46 Å, and opposed in all of the Ti1–Ti2 pairs at 4.61 Å and in none of the Ti1–Ti1 pairs at 4.76 Å. That leaves out the Ti atoms with smaller moments. An element's sites are numbered as they come in the structure. The real crystal's pattern can be another.", "It isn't an altermagnet, since a translation takes one spin's atoms to the other's, which makes the two spins' bands the same at every k-point. None of the orders that were searched is one.", "The remaining notes are on the crystal's structure and ground state.", "Another structure of this formula, one from OQMD in space group Pm-3, lies 12 meV per atom below the crystal."]}}